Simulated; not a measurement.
{"formula": "W2Co3Rh3", "space_group": "Pm", "property": "magnetic ground state among collinear orders", "method": {"name": "r²SCAN", "program": "dft", "known_error": "On metals of V to Ni other than oxides and halides in our tests, it told rightly whether a magnet has a net moment or is an antiferromagnet in 82 of 96, made strong magnets' net moments 14% too large on average, and gave moments to 13 of 22 that have no magnetic order. Its competing phases and elements may have used any of our builds. Put on one zero, their energies agreed within 0.13 meV per atom in nine of ten, but about one magnetic run in fifty ended in another state."}, "notes": ["The moments are spins alone, and a site's is that within a sphere whose radius is about 0.4 of its atom's shortest bond.", "A label such as W1 counts that element's sites, in the structure's order.", "The values with spin–orbit coupling rest on a further run, with no atom moved and the spins started along c. All the others leave it out.", "r²SCAN puts the magnetic metals Cr, Fe and Co too low in energy beside many of their compounds, so one that has been made can seem unstable, most of all where that element is among its competing phases.", "Plain r²SCAN's moments in the antiferromagnetic metals that we tested were about right where the measured ones are large, but 1 to 2 μB too high where those are about 2 μB or less. Plain r²SCAN also gives moments, small or large, to many metals that have no magnetic order."], "caution": "Some of these results are doubtful; see the notes after them.", "structure": {"cell": {"a": 5.295, "b": 4.259, "c": 5.289, "beta": 119.48}, "sites": [["W", "1a", 0, 0, 0], ["W", "1b", 0.3368, 0.5, 0.6785], ["Co", "1a", 0.0114, 0, 0.5229], ["Co", "1a", 0.5028, 0, 0.0097], ["Co", "1b", 0.8477, 0.5, 0.6723], ["Rh", "1a", 0.5146, 0, 0.5151], ["Rh", "1b", 0.3395, 0.5, 0.1656], ["Rh", "1b", 0.8374, 0.5, 0.1779]], "relaxed_in": "r²SCAN", "starting_structure": "a calculated one from the Open Quantum Materials Database"}, "values": {"magnetic_order": "antiferromagnetic", "kind_of_order_is_decided_in_this_method": true, "net_moment_μB_per_formula_unit": 0.0, "site_moments_μB": {"W1": [0.09, -0.09], "W2": [0.12, -0.12], "Co1": [1.46, -1.46], "Co2": [1.56, -1.56], "Co3": [1.36, -1.36], "Rh1": [0.07, -0.07], "Rh2": [0.13, -0.13], "Rh3": [0.11, -0.11]}, "with_spin_orbit": {"sizes_of_spin_moments_μB": {"Co": {"from": 1.35, "to": 1.55}}}, "without_it_on_the_same_k_points": {"sizes_of_spin_moments_μB": {"Co": {"from": 1.36, "to": 1.55}}}, "list_of_orders": [{"order": "the ground state's order (spins opposed in none of the Co1–Co3 pairs at 2.56 Å, none of the Co1–Co2 pairs at 2.62 Å, none at 2.69 Å and all of the Co2–Co3 pairs at 3.78 Å)", "energy_meV_per_magnetic_atom": -3.6}, {"order": "parallel spins", "energy_meV_per_magnetic_atom": 0}, {"order": "spins opposed in none of the Co1–Co3 pairs at 2.56 Å, all of the Co1–Co2 pairs at 2.62 Å, none at 2.69 Å and all of the Co2–Co3 pairs at 3.78 Å", "energy_meV_per_magnetic_atom": 10.0}, {"order": "spins opposed in all of the Co1–Co3 pairs at 2.56 Å, none of the Co1–Co2 pairs at 2.62 Å, none at 2.69 Å and none of the Co2–Co3 pairs at 3.78 Å", "energy_meV_per_magnetic_atom": 50}]}, "ground_state": {"method": "r²SCAN", "program": "dft", "energy_above_hull_meV_per_atom": 63}, "notes_on_the_results": {"notes": ["By their coarse meshes of k-points, the list's energies can be several meV off.", "Spins are parallel out to 3.72 Å, and opposed in all of the Co2–Co3 pairs at 3.78 Å and in none of the Co1–Co1 pairs at 4.26 Å. The spins form (1 0 −1) layers 1.4 to 3.1 Å apart, two up and two down.", "This is the lowest state found from 24 collinear starts. The list's distances and energies, per Co, are from rougher runs with fewer k-points, on the structure relaxed from parallel spins. With the two compared states relaxed and with the full k-points, this state lies 5.1 meV per Co below parallel spins. The list leaves out further states, from +11.3 up."]}}